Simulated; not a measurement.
{"formula": "Cs2SnSeS2", "space_group": "C2/m", "property": "effective masses", "method": {"name": "r²SCAN+rVV10 without spin–orbit coupling or phonons, as the bare bands' conductivity masses, averaged over each edge's carriers at 300 K", "program": "The DFT code and BoltzTraP2 26.3.1", "known_error": "In our tests against HSE06 with spin–orbit coupling, r²SCAN's mean masses were 8% off for the electrons of 12 semiconductors and 13% off for the holes of nine, which were mostly too light."}, "notes": ["A carrier's mass is the harmonic mean over directions.", "The distance to the next band is the least at one k-point, among the states within 0.1 eV of the edge.", "Spin–orbit coupling on its heavy atoms can change the masses markedly.", "Coordinates of k are in the reciprocal axes of the conventional cell.", "The remaining notes are on the crystal's structure and ground state.", "The gap in r²SCAN+rVV10 is typically 20 to 30% too narrow, by our tests."], "structure": {"cell": {"a": 14.285, "b": 7.308, "c": 10.319, "beta": 125.09}, "sites": [["Cs", "4i", 0.0768, 0, 0.3592], ["Cs", "4i", 0.2931, 0, 0.1697], ["Sn", "4i", 0.38, 0, 0.8115], ["Se", "4i", 0.3913, 0, 0.582], ["S", "4g", 0, 0.2516, 0], ["S", "4i", 0.201, 0, 0.7705]], "relaxed_in": "r²SCAN+rVV10", "starting_structure": "a calculated one from the Open Quantum Materials Database"}, "values": {"electron_mass_mₑ": 0.54, "electron_masses_by_direction_mₑ": {"at 14° from c": 0.42, "along b": 0.54, "at 14° from the normal to the bc plane": 0.73}, "electron_density_of_states_mass_mₑ": 0.5, "effective_density_of_conduction_states_at_300_K_per_cm3": 8.9e+18, "conduction_bottom_at": "Γ", "distance_to_the_next_conduction_band_eV": 0.23, "hole_mass_mₑ": 1.9, "hole_masses_by_direction_mₑ": {"along b": 0.82, "at 16° from c": 4.8, "at 16° from the normal to the bc plane": 8.3}, "hole_density_of_states_mass_mₑ": 2.8, "effective_density_of_valence_states_at_300_K_per_cm3": 1.1e+20, "valence_top_at": "zone-boundary point k = (1, 0, 0)", "distance_to_the_next_valence_band_eV": 0.04}, "ground_state": {"method": "r²SCAN+rVV10", "program": "dft", "energy_above_hull_meV_per_atom": 0, "magnetic_order": "none"}, "run_times": {"this_property": ["r²SCAN+rVV10 single point with band energies, 6 runs (12 atoms, 30 k-points): from 9 s (bands at 42 k-points) to 77 s (bands at 320 k-points) on 16 vCPUs, summing to 3.9 min.", "BoltzTraP2, band interpolation and Boltzmann transport (12 atoms, 8 bands, 555 irreducible k-points): 14 s on 4 vCPUs (AMD EPYC).", "Together these used 63 vCPU-minutes."]}}